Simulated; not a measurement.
{"material": "amorphous C₈₅B₁₅ at 3.274 g/cm³", "nominal_atomic_percent": {"B": 15.0, "C": 85.0}, "how_its_cells_were_made": "Learned potentials (NEPs) cooled 6 melts of about 100 atoms (starting temperature 5600 to 6400 K) at 12 to 56 K/ps, at the stated density. Of several coolings of each, the amorphous one of lowest energy was annealed by the learned potential PET-MAD. The amorphous ones were 6 from NEP89. VASP, in r²SCAN+rVV10 without spin, then relaxed each glass's atoms at 0 K. Springs hindered gas molecules from forming while it was hot. The density is an input. So fast a quench leaves far more dangling bonds than a real film has, and the composition may really crystallise or unmix.", "cell": "Number 2 of 6. One cell's values scatter about the glass's.", "atoms_in_the_cell": {"B": 14, "C": 83}, "structure": {"method": "A learned potential's quench, last relaxed in r²SCAN+rVV10 by our DFT code.", "cubic_cell_side_angstrom": 8.351, "positions_angstrom": {"B": [[3.64, 4.73, 2.12], [3.99, 1.92, 1.92], [4.26, 7.52, 5.62], [3.31, 6.16, 4.98], [0.19, 7.3, 0.16], [4.84, 6.47, 1.1], [1.64, 3.05, 1.36], [7.43, 3.93, 7.23], [8.07, 5.81, 5.56], [3.19, 0.58, 5.5], [7.35, 2.75, 2.52], [5.12, 1.03, 6.65], [4.31, 3.58, 4.43], [0.96, 0.84, 1.5]], "C": [[7.54, 7.01, 2.15], [1.76, 4.01, 7.11], [6.51, 4.12, 4.52], [1.28, 6.15, 5.83], [7.7, 7.07, 4.66], [1.21, 8.25, 3.94], [5.68, 8.0, 5.9], [8.16, 6.45, 3.32], [7.72, 2.11, 4.88], [4.88, 3.72, 0.08], [2.55, 0.51, 4.09], [7.45, 6.2, 1.02], [3.66, 4.29, 0.57], [0.99, 4.39, 2.8], [6.38, 2.76, 5.11], [6.69, 0.64, 3.33], [2.75, 2.1, 7.9], [4.96, 3.82, 6.91], [0.38, 8.12, 5.14], [7.95, 4.5, 4.78], [4.99, 6.01, 3.84], [7.32, 8.16, 7.88], [5.37, 5.01, 4.86], [4.89, 2.32, 0.67], [0.02, 5.05, 0.76], [7.57, 5.53, 6.94], [5.34, 1.14, 3.38], [3.96, 0.11, 0.06], [1.69, 3.1, 4.76], [1.95, 5.84, 4.45], [1.63, 7.87, 0.95], [6.1, 5.88, 0.38], [2.94, 6.26, 7.58], [3.5, 5.76, 0.45], [6.96, 8.23, 2.11], [3.98, 1.48, 8.2], [0.44, 2.04, 0.71], [6.25, 3.09, 6.59], [7.62, 1.05, 7.06], [6.34, 1.77, 7.31], [5.86, 4.62, 2.16], [1.31, 6.86, 3.4], [6.73, 8.25, 4.84], [8.08, 4.85, 3.36], [2.53, 3.44, 5.97], [4.92, 8.05, 1.11], [6.04, 4.45, 0.73], [1.99, 4.34, 3.87], [1.65, 5.53, 7.13], [2.47, 3.49, 0.03], [3.89, 3.23, 5.99], [6.39, 7.4, 7.01], [7.44, 2.58, 1.04], [4.39, 0.49, 2.39], [0.46, 1.93, 7.5], [4.19, 1.78, 5.62], [0.35, 5.82, 7.87], [1.78, 1.39, 7.26], [2.71, 7.73, 8.02], [7.37, 3.91, 0.42], [1.24, 7.57, 6.1], [5.05, 5.65, 2.48], [6.76, 4.04, 3.06], [6.26, 1.76, 0.47], [7.76, 0.81, 5.58], [0.42, 3.3, 6.8], [3.38, 7.98, 3.09], [5.13, 2.1, 4.44], [2.08, 0.05, 6.86], [4.15, 7.1, 4.07], [6.38, 0.29, 0.82], [2.56, 5.76, 1.61], [5.12, 5.29, 6.41], [2.01, 1.87, 3.62], [0.78, 1.07, 3.08], [2.22, 7.08, 2.19], [7.82, 1.68, 3.46], [0.3, 3.21, 5.29], [1.27, 4.92, 1.57], [3.87, 6.14, 6.39], [6.17, 6.02, 7.26], [3.28, 3.84, 3.29], [2.74, 2.6, 2.53]]}}, "density": {"method": "It's an input.", "g_per_cm3": 3.27}, "pressure": {"method": "The static pressure at that density, in r²SCAN+rVV10 by our DFT code.", "known_error": "It was within 1.5 GPa of VASP's in 19 films. It depends on the quench, and isn't a prediction of a deposited film's stress.", "caution": "Some of these results are doubtful; see the notes after them.", "gpa": 26.8, "notes_on_the_results": {"caution": ["At this density the quenched network is strongly compressed, so the values below aren't those of a film that is free of stress."]}}, "thermal_conductivity": {"method": "Calculated by the harmonic theory of Allen and Feldman, in r²SCAN+rVV10 without spin, by our plane-wave PAW DFT code. That relaxed the cell's atoms again at its volume, to 0.003 eV/Å, and found its force constants by perturbation theory, at 500 eV and the k-point (¼, ¼, ¼). They were interpolated to 4×4×4 wavevectors. The long-ranged forces of the Born charges are left out in this cell, where the filled and empty levels at that k-point, which may be a defect's, lie within 0.5 eV, and the levels there are smeared by 0.05 eV. A mode's diffusivity sums its couplings to the others by the heat flux, and we gave that sum's delta function a Gaussian's standard deviation of 3.1 meV, which is four spacings of the lower half of the modes. The modes have Bose–Einstein statistics, and the structure is frozen at every temperature. Anharmonicity, the long free paths of sound waves, any electrons' heat and a film's interfaces are left out.", "known_error": "It failed its check, and can read far too low. For 17 films of silicon nitride, silicon and carbon at room temperature, it gave a median 0.7 of the measured value, and 0.4 to 1.0 for eight in ten. It told them apart no better than one constant does. Hydrogenated silicon came out at a third of the measured value, and a bulk diamond-like carbon at under a tenth. Three carbon films read 0.8 to 1.5 at room temperature, and 0.4 to 0.9 at 100 K.", "cautions": ["Some of these results are doubtful; see the notes after them."], "at_300_k_w_per_m_k": 2.33, "along_x_y_and_z_at_300_k_w_per_m_k": [2.2, 2.4, 2.39], "by_temperature_w_per_m_k": {"100 K": 0.434, "150 K": 0.889, "200 K": 1.4, "250 K": 1.89, "300 K": 2.33, "400 K": 3.01, "500 K": 3.47, "600 K": 3.79}, "notes_on_the_results": {"cautions": ["In this cell, halving or doubling the Gaussian changes the value at 300 K by 15%.", "In this cell, halving or doubling the Gaussian changes the value at 100 K by 50%."]}}, "run_times": ["r²SCAN+rVV10 relaxation, perturbation theory and Allen–Feldman sums in our DFT code (97 atoms): 229 s on 16 vCPUs (AMD EPYC)."]}